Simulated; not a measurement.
{"formula": "Rb2GeS3", "space_group": "C2/m", "property": "point defect", "of": {"defect": "interstitial S"}, "method": {"name": "r²SCAN+rVV10 supercell at one k-point, searched from several starting structures in PBEsol, corrected for its size, and set against HSE06's band edges", "program": "VASP 6.6.1, with our DFT code for the band edges and the permittivity, and pydefect 0.10.1 for the correction"}, "notes": ["Charges from 0 to −2 were calculated, in a supercell of 48 atoms whose images lie 11.8 Å apart. There, at one mean-value k-point, away from Γ, VASP relaxed nine defect structures with PBEsol, and then, with r²SCAN+rVV10, the best at each charge that the defect held. A relaxation stops, often at its first step in the second functional, once it is predicted to gain under 4 meV more in the first or 8 meV in the second, and that gain is counted. One that runs out of steps may have up to 50 meV left. The size correction (after Kumagai and Oba) uses a static permittivity of 6.2 to 7.6 by axis.", "Only its likeliest places were calculated, so a lower one may have been missed. Only the nearest neighbours are listed, so longer bonds may be left out.", "The remaining notes are on the crystal's structure and ground state.", "The gap in r²SCAN+rVV10 is typically 20 to 30% too narrow, by our tests."], "caution": "Some of these results are doubtful; see the notes after them.", "values": {"stable_charges": null, "transition_levels": null, "formation_energy_with_fermi_level_at_valence_band_top_eV": null, "formation_energy_with_fermi_level_in_mid_gap_eV": null}, "structure": {"cell": {"a": 13.328, "b": 6.864, "c": 9.581, "beta": 124.89}, "sites": [["Rb", "4i", 0.082, 0, 0.3626], ["Rb", "4i", 0.3059, 0, 0.1844], ["Ge", "4i", 0.3804, 0, 0.8144], ["S", "4g", 0, 0.2552, 0], ["S", "4i", 0.2035, 0, 0.7739], ["S", "4i", 0.3873, 0, 0.5949]], "relaxed_in": "r²SCAN+rVV10", "starting_structure": "a measured one from the Crystallography Open Database"}, "ground_state": {"method": "r²SCAN+rVV10", "program": "our DFT code", "energy_above_hull_meV_per_atom": 0, "magnetic_order": "none"}, "notes_on_the_results": {"notes": ["The band edges are HSE06's, by our DFT code, 3.4 eV apart. Aligned by the mean electrostatic potential, HSE06's valence-band top lies 0.43 eV below r²SCAN+rVV10's, and its conduction-band bottom 0.33 eV above r²SCAN+rVV10's, whose gap is 2.64 eV with the supercell's settings. Unless it is said below, a deep level stays put while those edges move, so its depth changes by that edge's shift.", "The defect's levels aren't settled, since at a charge of −2 the whole cell rearranged. Started from the same rearrangement, the perfect supercell gains nothing that matters in PBEsol, so the rearrangement is the defect's own, and reaches too far for this cell.", "The study goes on without counting those runs of the defect, so none of the numbers below is settled. The states that are counted give no level in the gap.", "At a charge of 0, it has 1 S at 2.04 Å and 1 Ge at 2.28 Å, and one S atom has moved 1.0 Å away from it.", "Formation energy, not settled: 0.25 eV with the Fermi level in mid-gap (0.25 eV at the valence-band top and 0.25 eV at the conduction-band bottom), under the conditions of growth that favour the defect most, with a chemical potential, counted from the element at 0 K, of −0.04 eV for S, in equilibrium with solid Rb₂GeS₄ (structure by analogy). Under the conditions that favour it least, it costs 0.98 eV more.", "At a charge of −2 at least one starting structure didn't settle, or rearranged the whole cell, and is left out. No run was made at a positive charge, since the search stops where PBEsol shows no level of the defect's own for more holes, so such a state isn't ruled out.", "These further numbers aren't settled. Another state at a charge of −2 isn't counted, since the whole cell rearranged. If it is counted, then by r²SCAN+rVV10's own states, at 0, −1 and −2, (0/−2) lies 0.26 eV below the conduction-band bottom.", "The remaining notes are on the crystal's structure and ground state.", "Learned potentials relaxed some other structures of this formula and put them higher, and DFT didn't calculate them, so one may still be lower."], "on_the_method": {"known_error": "This sort of defect wasn't checked systematically, but donors' levels deeper than 0.1 eV were 0.4 eV from measured ones on average, and anion vacancies' 0.6 eV; formation energies were 0.5 eV off for Schottky and Frenkel pairs, nearly all in halides, and a like calculation of neutral oxygen vacancies was 0.8 eV off."}}, "run_times": {"this_property": ["Our DFT code, r²SCAN single point, 2 runs (12 atoms): 7 s (30 k-points) and 13 s (108 k-points) on 4 vCPUs (AMD EPYC).", "Our DFT code, r²SCAN single point with band energies (12 atoms, 30 k-points, bands at 69 k-points): 7 s on 16 vCPUs (AMD EPYC).", "Our DFT code, r²SCAN single point with band energies (12 atoms, 30 k-points, bands at 11 k-points): 9 s on 4 vCPUs (AMD EPYC).", "Our DFT code, HSE06 single point with band energies (12 atoms, 30 k-points, bands at 2 k-points): 1.7 min on 16 vCPUs (Intel Xeon).", "Our DFT code, r²SCAN single point with band energies (12 atoms, 60 k-points, bands at 4 k-points): 12 s on 4 vCPUs (Intel Xeon).", "Our DFT code, r²SCAN DFPT Γ-point phonons, permittivity and Born charges with their ground state (12 atoms, 45 k-points, further k-points of its own for the field's response): 37 s on 16 vCPUs (Intel Xeon).", "pydefect, finite-size charge corrections, 7 runs: 2 s each on 4 vCPUs (AMD EPYC), summing to 14 s.", "Its runs, timed or not, include those on the perfect crystal, and any on an element, but not those behind its hull of competing phases."]}}